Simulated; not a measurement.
{"formula": "Pd2CuAl3", "space_group": "P-3m1", "property": "orbital make-up of the electronic states", "method": {"name": "r²SCAN, with Löwdin's projections of the states", "program": "our DFT code", "known_error": "In our tests on 61 crystals, our DFT code and VASP agreed within 0.05 eV on a centre and 1 point on a share nine times in ten, but another choice of orbitals often changes a share by 10 to 60% of itself, and typically moves a centre by 0.1 eV, or by 0.3 for an early metal's d and 0.7 for a metal's p."}, "notes": ["Our DFT code projects the states on free atoms' orbitals, made orthogonal by Löwdin's method, and our own script averages over energy, so counts and shares are approximate.", "A shell's centre is the mean energy of the middle 80% of its filled states, over all its element's atoms, and its marks are the means around their 10% and 90% points. Its count includes its share of the bonds, so a formally empty shell has one too.", "Energies are from the Fermi level, and states are counted down to −12 eV, or −17 for Al 3p. A shell may have gaps between its marks, so its centre is a mean and needn't be a level. Weight in a distant band can pull a mark far out, and the centre too.", "Densities of states are of both spins, and are converged to about 5%, except beside narrow peaks and in dips. Those at the Fermi level are averaged over about 0.1 eV, so beside a steep edge they take in its tail.", "The rest of the states lies in shells that aren't named, such as most elements' outer s, or in no orbital, as between the atoms. Most metals' empty p shells aren't projected on, so their neighbours' counts and shares take in part of that weight."], "structure": {"cell": {"a": 4.271, "c": 5.24}, "sites": [["Pd", "2d", "1/3", "2/3", 0.3327], ["Cu", "1a", 0, 0, 0], ["Al", "1b", 0, 0, 0.5], ["Al", "2d", "1/3", "2/3", 0.8385]], "relaxed_in": "r²SCAN", "starting_structure": "a calculated one from the Alexandria database"}, "values": {"filled_shells": {"Pd 4d": {"electrons_per_atom": 9.4, "centre_eV": -4.41, "lower_mark_eV": -6.3, "upper_mark_eV": -2.5}, "Cu 3d": {"electrons_per_atom": 9.7, "centre_eV": -3.98, "lower_mark_eV": -5.2, "upper_mark_eV": -3.0}, "Al 3p": {"electrons_per_atom": 2.3, "centre_eV": -4.45, "lower_mark_eV": -8.4, "upper_mark_eV": -0.9}}, "states_at_the_fermi_level_per_eV_per_atom": 0.21, "mean_states_per_eV_per_atom_in_ranges_from_the_fermi_level": {"−1.5 to 0 eV": 0.31, "−0.3 to 0 eV": 0.21, "0 to 0.3 eV": 0.21, "0 to 1.5 eV": 0.19}, "shares_at_the_fermi_level_percent": {"Al 3p": 53, "Pd 4d": 22, "Cu 3d": 4, "the rest": 22}, "states_at_the_fermi_level_per_eV_per_atom_of_its_element": {"Pd 4d": 0.13, "Cu 3d": 0.05, "Al 3p": 0.22}}, "ground_state": {"method": "r²SCAN", "program": "our DFT code", "energy_above_hull_meV_per_atom": 15, "magnetic_order": "none"}, "notes_on_the_results": {"notes": ["Within 1.5 eV of the Fermi level the density of states, per eV and atom and averaged over about 0.1 eV, is highest (0.44) at the lower end of that range. Within 1.5 eV of the Fermi level it is lowest (0.16) at +1.10 eV."]}, "run_times": {"this_property": ["Our DFT code, r²SCAN single point with density of states (6 atoms, 700 k-points, 4,212-point k-mesh for the density of states): 8 s on 16 vCPUs (AMD EPYC)."]}}